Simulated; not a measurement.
{"formula": "TiMnB", "space_group": "P-62m", "property": "magnetocrystalline anisotropy and orbital moments", "method": {"name": "r²SCAN with spin–orbit coupling, in the projected form, by second variation, summed by tetrahedra, without the spins' canting", "program": "dft", "known_error": "On 20 ferromagnetic metals in our tests, given their measured structures and orders, it had the measured easy direction for 16 and the anisotropy constant within a factor of two for 10, but another order can reverse its sign. r²SCAN has no unique form for spins that can tilt. On 60 random magnets with small cells, in the DFT code but with smearing, older PAW data and coarser k-meshes, the spin–orbit part in its multicollinear form, which we trust less, differed from the projected form's by a median of 21%, and had the other sign for 6."}, "notes": ["The anisotropy is for 0 K, and includes the dipolar energy. We haven't tested the orbital moments against measurements.", "An element's sites are numbered as they come in the structure.", "The remaining notes are on the crystal's structure and ground state.", "r²SCAN can give a metal moments that are too large, or that the real one lacks, and can choose the wrong order."], "structure": {"cell": {"a": 5.968, "c": 3.161}, "sites": [["Ti", "3f", 0.4108, 0, 0], ["Mn", "3g", 0.7551, 0, 0.5], ["B", "1a", 0, 0, 0], ["B", "2d", "1/3", "2/3", 0.5]], "relaxed_in": "r²SCAN", "starting_structure": "a calculated one from the Open Quantum Materials Database"}, "values": {"anisotropy_constant_MJ_per_m3": -0.059, "anisotropy_energy_meV_per_magnetic_atom": -0.012, "easy_plane_at_right_angles_to": "c", "direction_is_clear_of_the_k_point_error": true, "field_that_turns_it_out_of_the_plane_T": 0.24, "spin_magnetisation_T": 0.6, "orbital_moments_μB": {"spins along c": {"Ti": -0.004, "Mn": 0.006}, "spins along a": {"Ti": -0.005, "Mn": 0.007}}}, "ground_state": {"method": "r²SCAN", "program": "dft", "energy_above_hull_meV_per_atom": 45, "magnetic_order": "ferromagnetic"}, "notes_on_the_results": {"notes": ["Spin–orbit coupling is added to the collinear state by second variation. In r²SCAN the spin moments within atomic spheres are Ti −0.35, Mn 2.11, B1 −0.15 μB. The magnetic atoms are taken to be those of Mn.", "The spins lie in the plane at right angles to c. Along c they cost 0.0120 meV per magnetic atom more, so K = −0.059 MJ/m³, to within about 0.023 from the k-points and how they are summed.", "In meV per magnetic atom, the energy along a less that along c is made of −0.0050 from spin–orbit coupling in second variation with smearing, −0.0001 from removing the smearing and −0.0069 from the dipolar fields between the atoms (without a sample's shape). Half the change in each element's spin–orbit energy is Ti −0.0057, Mn +0.0025, B +0.0005. That splits what two elements cause together equally between them, and would add up to the first part if second order were exact. Here the shares add up to −0.0027, which is far from it, so they are at best a rough guide to which element causes the anisotropy.", "Orbital moments are means over a site's atoms, projected on orthogonalised (Löwdin) atomic orbitals, in second variation, and positive where parallel to the atom's spin.", "As a magnet it has no easy axis, and so no magnetic hardness.", "The dipolar part is summed over the spin density of the run without spin–orbit coupling. It leaves out each atom's field on itself, taking an atom to be all the points that lie nearest to it. With touching spheres as the atoms, it would be −0.0077 meV per magnetic atom, in place of −0.0069.", "In its projected form, r²SCAN sees the spin density only along the direction that is being tested, so a tilt of the spins away from that direction has no exchange field. Symmetry lets the spins cant when they lie along some of these directions. The projected form leaves out the energy of that canting, which can exceed the whole anisotropy, and reverse its sign.", "The finest k-mesh has 4,704 points. The directions' energies are summed on it by tetrahedra, which have no smearing but converge more slowly with the k-mesh. The density, the spin and orbital moments and the elements' shares have a Gaussian smearing of 0.1 eV. The PAW data and the cutoff, of 528 eV, are the defaults of the DFT code."]}, "run_times": {"this_property": ["r²SCAN single point (9 atoms, 588 k-points, spin-polarised): 20 s on 4 vCPUs (Intel Xeon).", "NumPy and SciPy, dipolar sum over the spin density: 3 s on 4 vCPUs (Intel Xeon).", "r²SCAN single point with force-theorem magnetic anisotropy, continued from the converged state (9 atoms, 588 k-points, 4,704-point k-mesh for the non-self-consistent bands, spin-polarised): 3.4 min on 4 vCPUs (Intel Xeon).", "Together these used 15 vCPU-minutes."]}}